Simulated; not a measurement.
{"formula": "Cs3Ac(AsO4)2", "space_group": "P-3m1", "property": "band gap", "method": {"name": "HSE06, without phonons or spin–orbit coupling, but for the values that name the coupling", "program": "dft", "known_error": "In our tests on crystals other than halides to which it gave 4 to 6 eV, HSE06 missed 14 measured band gaps by 0.4 eV on average, nearly always too narrow, and 28 edges of absorption by as much, either way."}, "notes": ["The change that spin–orbit coupling makes to the gap is from HSE06 made self-consistent with it."], "values": {"band_gap_eV": 5.63, "gap_type": "direct", "valence_top_at": "Γ", "conduction_bottom_at": "Γ", "least_direct_gap_eV": 5.63, "band_gap_with_spin_orbit_eV": 5.57, "least_direct_gap_with_spin_orbit_eV": 5.57}, "structure": {"cell": {"a": 6.235, "c": 8.689}, "sites": [["Cs", "1a", 0, 0, 0], ["Cs", "2d", "1/3", "2/3", 0.2537], ["Ac", "1b", 0, 0, 0.5], ["As", "2d", "1/3", "2/3", 0.7365], ["O", "2d", "1/3", "2/3", 0.9278], ["O", "6i", 0.1855, 0.8145, 0.6674]], "relaxed_in": "r²SCAN", "starting_structure": "a calculated one from the Alexandria database"}, "ground_state": {"method": "r²SCAN", "program": "dft", "energy_above_hull_meV_per_atom": 1, "band_gap_eV": 4.62, "band_gap_with_spin_orbit_eV": 4.57, "magnetic_order": "none"}, "run_times": {"this_property": ["HSE06 single point with band energies (14 atoms, 18 k-points, bands at 3 k-points): 15 s on 16 vCPUs (AMD EPYC).", "HSE06 single point (14 atoms, 18 k-points): 10 s on 16 vCPUs (AMD EPYC).", "HSE06+SOC single point (14 atoms, 18 k-points): 3.1 min on 32 vCPUs (AMD EPYC).", "Together these used 1.8 vCPU-hours."]}}